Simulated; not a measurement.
{"formula": "Pb3SnTe4", "space_group": "Pm-3m", "property": "point defect", "of": {"defect": "Sn vacancy"}, "method": {"name": "r²SCAN+rVV10 supercell at one k-point, searched from several starting structures in PBEsol, corrected for its size, and set against HSE06's band edges", "program": "VASP 6.6.1, with our DFT code for the band edges and the permittivity, and pydefect 0.10.1 for the correction", "known_error": "This sort of defect wasn't checked systematically, but donors' levels deeper than 0.1 eV were 0.4 eV from measured ones on average, and anion vacancies' 0.6 eV; formation energies were 0.5 eV off for Schottky and Frenkel pairs, nearly all in halides, and a like calculation of neutral oxygen vacancies was 0.8 eV off."}, "notes": ["The remaining notes are on the crystal's structure and ground state.", "Without spin–orbit coupling, the gap in r²SCAN+rVV10 of a compound of Pb, Bi or Po can be far wider than the real one, as it is in PbTe and Bi₂Te₃.", "With spin–orbit coupling a gap in r²SCAN+rVV10 is usually too narrow, so it needn't be nearer the real one than the gap without."], "caution": "Some of these results are doubtful; see the notes after them.", "structure": {"cell": {"a": 6.454}, "sites": [["Pb", "3c", 0, 0.5, 0.5], ["Sn", "1a", 0, 0, 0], ["Te", "1b", 0.5, 0.5, 0.5], ["Te", "3d", 0.5, 0, 0]], "relaxed_in": "r²SCAN+rVV10", "starting_structure": "an ordered model of a disordered alloy, made by putting other elements into a structure from the Materials Project or the Crystallography Open Database and relaxing it with the learned potential PET-OMat"}, "values": {"stable_charges": null, "transition_levels": null, "formation_energy_with_fermi_level_at_valence_band_top_eV": null, "formation_energy_with_fermi_level_in_mid_gap_eV": null}, "ground_state": {"method": "r²SCAN+rVV10", "program": "our DFT code", "energy_above_hull_meV_per_atom": 5, "magnetic_order": "none"}, "notes_on_the_results": {"notes": ["Charges from +2 to −4 were calculated, in a supercell of 48 atoms whose images lie 11.2 Å apart. There, at one mean-value k-point, away from Γ, VASP relaxed 18 defect structures with PBEsol, and then, with r²SCAN+rVV10, the best at each charge that the defect held. A relaxation stops, often at its first step in the second functional, once it is predicted to gain under 4 meV more in the first or 8 meV in the second, and that gain is counted. One that runs out of steps may have up to 50 meV left. The size correction (after Kumagai and Oba) uses a static permittivity taken as over 200. In our DFT code's perturbation theory with r²SCAN a polar vibration is imaginary, at 47i cm⁻¹, perhaps only for want of k-points, and that vibration is taken as real and very soft. That functional gives this crystal a direct gap of only 0.23 eV, so the permittivity is a rough one, from a coarse k-mesh that avoids the points of high symmetry.", "The band edges are HSE06's, by our DFT code, 0.4 eV apart. Aligned by the mean electrostatic potential, HSE06's valence-band top lies 0.14 eV below r²SCAN+rVV10's, and its conduction-band bottom 0.03 eV above r²SCAN+rVV10's, whose gap is 0.20 eV with the supercell's settings. Spin–orbit coupling is left out, and may narrow that gap by up to about 1 eV. Unless it is said below, a deep level stays put while those edges move, so its depth changes by that edge's shift.", "The defect's levels aren't settled, since at a charge of +2, +1, 0, −1, −2 and −4 the whole cell rearranged. Started from the same rearrangement, the perfect supercell falls by 0.89 eV in PBEsol, so at the search's rough settings the crystal itself isn't stable.", "The study goes on without counting those runs of the defect, so none of the numbers below is settled. That leaves no calculated state at a charge of +2, +1, −1 and −4, though one there may be stable. It may lie far lower, so any formation energy below may be far too high, and any charge beyond those that were calculated is a guess. Started from the distortion around one of the defect's states, the perfect supercell falls by 0.89 eV in PBEsol, and each state's energy may hold a gain of that kind. As the Fermi level rises through the gap, the defect's charge goes from 0 to −1, then −2. (0/−1) isn't settled: at a charge of 0, a state that holds its hole may be missing. (−1/−2) isn't settled: at a charge of −1, a state that holds its hole may be missing. It isn't known whether the defect can turn positive.", "At a charge of −2, its 6 nearest Te (at first 3.23 Å away) move by up to 0.2 Å outwards.", "Formation energy, not settled: −1.22 eV with the Fermi level in mid-gap (−0.86 eV or less at the valence-band top and −1.58 eV at the conduction-band bottom), under the conditions of growth that favour the defect most, with a chemical potential, counted from the element at 0 K, of −0.50 eV for Sn, in equilibrium with solid SnTe from the Materials Project and solid Sn₄Te₅ (structure by analogy). Under the conditions that favour it least, it costs 0.50 eV more. Where the energy is below zero, the defect would form until it had moved the Fermi level. These energies put the crystal 5 meV per atom above its competing phases of other formulas, which is within the functional's error, so it is taken as level with them, which narrows the chemical potentials' range or fixes them.", "At a charge of +2, +1, 0, −1, −2 and −4 at least one starting structure didn't settle, or rearranged the whole cell, and is left out. At the higher charges, the vacancy's holes can bond the anions around it in many ways. So further starting structures brought those anions together, or moved one towards the empty site. The most promising new structures, if any, were also relaxed in r²SCAN+rVV10, and count where it finds them clearly lower. A still lower one isn't ruled out.", "These further numbers aren't settled. States at a charge of +2, 0 and −2 aren't counted, since the whole cell rearranged. If they are counted, then by r²SCAN+rVV10's own states, at +2, 0 and −2, the charge is −2 throughout the gap, the uncounted state at a charge of +2 misses being stable by 2.16 eV and the uncounted state at a charge of 0 misses being stable by 1.23 eV. A rearranged cell's energy may include the 0.89 eV that the perfect supercell gains too. The formation energy in mid-gap is then −1.66 eV, under the conditions of growth that favour the defect most. With a calculated band mass of 0.073 free-electron masses, a hydrogen-like model would bind the hole at a charge of −1 by under 0.01 eV.", "With so narrow a gap in r²SCAN the bands are far from parabolic, so the band mass is rough, and so is a shallow level's depth.", "Another form of this crystal is 1 meV per atom lower, so this one may be unstable to a distortion that this supercell can't hold."]}, "run_times": {"this_property": ["Our DFT code, r²SCAN single point, 2 runs (8 atoms): 3 s (32 k-points) and 5 s (128 k-points) on 4 vCPUs (AMD EPYC).", "Our DFT code, r²SCAN single point with band energies, 4 runs (8 atoms, 5×5×5 k-mesh): from 4 s (bands at 2 k-points) to 10 s (bands at 36 k-points) on 4 vCPUs (AMD EPYC), summing to 25 s.", "Our DFT code, HSE06 single point with band energies, 4 runs (8 atoms, 54 k-points): from 33 s (bands at 1 k-point) to 42 s (bands at 2 k-points) on 16 vCPUs (AMD EPYC), summing to 2.5 min.", "Our DFT code, r²SCAN DFPT permittivity and Born charges with their ground state (8 atoms, 32 k-points): 3.0 min on 4 vCPUs (AMD EPYC).", "Our DFT code, r²SCAN DFPT Γ-point phonons with their ground state (8 atoms, 32 k-points): 7.2 min on 4 vCPUs (AMD EPYC).", "pydefect, finite-size charge corrections, 16 runs: 2 to 4 s each on 4 vCPUs (AMD EPYC), summing to 36 s.", "Its runs, timed or not, include those on the perfect crystal, and any on an element, but not those behind its hull of competing phases."]}}